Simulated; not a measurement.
{"series": "Permittivity and gap: perovskite PbTiO₃, as a (110) film under biaxial strain", "what_changes": "the strain", "about": "These values are gathered from the members' own records, and the series may have further members that aren't given here. A pair of members is compared in the methods that have both. The methods disagree on it if two put it in opposite orders, each by more than any stated margin, and it's otherwise too close to tell if one is within that margin. Signs are counted likewise. A percentage is null where the mean size is within the margin. Agreement between methods doesn't show that they're right.", "quantities": [{"quantity": "1000 over the static permittivity normal to the film", "methods_and_checks": ["DFT in VASP at 0 K, in small ordered cells, from structures that the learned potential PET-MAD proposed. Each functional has its own relaxations. A ferroelectric cell's permittivity is that of one frozen domain. So a dopant or strain that makes it more polar can lower it here, and yet raise it at room temperature, by bringing the Curie point nearer. No such permittivity has a check against measurements. Of the checks against measurements that bear on such cells, r²SCAN+rVV10 passed 2 and missed 3, as the members' records say."], "members": [{"member": "−2%", "note": "By formal charges, its ions' shifts give a polarisation in µC/cm² of 48.6 in r²SCAN+rVV10, 49 in PBEsol and 43 in the LDA. Its own record lists a doubt.", "r²SCAN+rVV10": 15.4, "PBEsol": 14.4, "LDA": 23.0}, {"member": "0%", "note": "By formal charges, its ions' shifts give a polarisation in µC/cm² of 53.2 in r²SCAN+rVV10, 53.2 in PBEsol and 46.4 in the LDA. Its own record lists a doubt.", "r²SCAN+rVV10": 12.4, "PBEsol": 11.0, "LDA": 7.4}, {"member": "+2%", "note": "By formal charges, its ions' shifts give a polarisation in µC/cm² of 58.8 in r²SCAN+rVV10, 59.8 in PBEsol and 49.6 in the LDA. Its own record lists a doubt.", "r²SCAN+rVV10": 13.5, "PBEsol": 13.9, "LDA": 6.7}], "agreement": {"margin": 0.4, "all methods": {"on_each_member's_sign": {"agree": 3, "disagree": 0}, "on_each_pair's_order": {"agree": 2, "disagree": 1}}, "PBEsol against r²SCAN+rVV10": {"on_each_member's_sign": {"agree": 3, "disagree": 0}, "on_each_pair's_order": {"agree": 3, "disagree": 0}, "mean_difference": -0.667, "mean_absolute_difference_as_percent_of_the_mean_size": 6.8, "mean_absolute_difference_in_changes_between_members_as_percent_of_their_mean_size": 60.0}, "LDA against r²SCAN+rVV10": {"on_each_member's_sign": {"agree": 3, "disagree": 0}, "on_each_pair's_order": {"agree": 2, "disagree": 1}, "mean_difference": -1.4, "mean_absolute_difference_as_percent_of_the_mean_size": 47.0, "mean_absolute_difference_in_changes_between_members_as_percent_of_their_mean_size": 480.0}}}, {"quantity": "1000 over the mean static permittivity", "methods_and_checks": ["DFT in VASP at 0 K, in small ordered cells, from structures that the learned potential PET-MAD proposed. Each functional has its own relaxations. A ferroelectric cell's permittivity is that of one frozen domain. So a dopant or strain that makes it more polar can lower it here, and yet raise it at room temperature, by bringing the Curie point nearer. No such permittivity has a check against measurements. Of the checks against measurements that bear on such cells, r²SCAN+rVV10 passed 2 and missed 3, as the members' records say."], "members": [{"member": "−2%", "note": "By formal charges, its ions' shifts give a polarisation in µC/cm² of 48.6 in r²SCAN+rVV10, 49 in PBEsol and 43 in the LDA. Its own record lists a doubt.", "r²SCAN+rVV10": 7.2, "PBEsol": 6.2, "LDA": 6.7}, {"member": "0%", "note": "By formal charges, its ions' shifts give a polarisation in µC/cm² of 53.2 in r²SCAN+rVV10, 53.2 in PBEsol and 46.4 in the LDA. Its own record lists a doubt.", "r²SCAN+rVV10": 5.4, "PBEsol": 7.1, "LDA": 3.8}, {"member": "+2%", "note": "By formal charges, its ions' shifts give a polarisation in µC/cm² of 58.8 in r²SCAN+rVV10, 59.8 in PBEsol and 49.6 in the LDA. Its own record lists a doubt.", "r²SCAN+rVV10": 10.0, "PBEsol": 10.7, "LDA": 4.3}], "agreement": {"margin": 0.3, "all methods": {"on_each_member's_sign": {"agree": 3, "disagree": 0}, "on_each_pair's_order": {"agree": 1, "disagree": 2}}, "PBEsol against r²SCAN+rVV10": {"on_each_member's_sign": {"agree": 3, "disagree": 0}, "on_each_pair's_order": {"agree": 2, "disagree": 1}, "mean_difference": 0.467, "mean_absolute_difference_as_percent_of_the_mean_size": 15.0, "mean_absolute_difference_in_changes_between_members_as_percent_of_their_mean_size": 58.7}, "LDA against r²SCAN+rVV10": {"on_each_member's_sign": {"agree": 3, "disagree": 0}, "on_each_pair's_order": {"agree": 2, "disagree": 1}, "mean_difference": -2.6, "mean_absolute_difference_as_percent_of_the_mean_size": 34.5, "mean_absolute_difference_in_changes_between_members_as_percent_of_their_mean_size": 113.0}}}, {"quantity": "the permittivity between fields of ±1 MV/cm normal to the film", "methods_and_checks": ["DFT in VASP at 0 K, in small ordered cells, from structures that the learned potential PET-MAD proposed. Each functional has its own relaxations. Of the checks against measurements that bear on such cells, r²SCAN+rVV10 passed none and missed 1, as the members' records say."], "members": [{"member": "−2%", "note": "Its own record lists a doubt.", "r²SCAN+rVV10": 67.7, "PBEsol": 72.4, "LDA": 44.3}, {"member": "0%", "note": "Its own record lists a doubt.", "r²SCAN+rVV10": 82.5, "PBEsol": 92.1, "LDA": 142.0}, {"member": "+2%", "note": "Its own record lists a doubt.", "r²SCAN+rVV10": 73.5, "PBEsol": 71.9, "LDA": 148.0}], "agreement": {"margin": 2.5, "all methods": {"on_each_member's_sign": {"agree": 3, "disagree": 0}, "on_each_pair's_order": {"agree": 1, "disagree": 1, "too_close_to_tell": 1}}, "PBEsol against r²SCAN+rVV10": {"on_each_member's_sign": {"agree": 3, "disagree": 0}, "on_each_pair's_order": {"agree": 2, "disagree": 0, "too_close_to_tell": 1}, "mean_difference": 4.23, "mean_absolute_difference_as_percent_of_the_mean_size": 7.1, "mean_absolute_difference_in_changes_between_members_as_percent_of_their_mean_size": 75.7}, "LDA against r²SCAN+rVV10": {"on_each_member's_sign": {"agree": 3, "disagree": 0}, "on_each_pair's_order": {"agree": 2, "disagree": 1}, "mean_difference": 36.9, "mean_absolute_difference_as_percent_of_the_mean_size": 70.4, "mean_absolute_difference_in_changes_between_members_as_percent_of_their_mean_size": 661.5}}}, {"quantity": "the gap, in eV", "methods_and_checks": ["DFT in VASP at 0 K, in small ordered cells, from structures that the learned potential PET-MAD proposed. Each functional has its own relaxations, but for the hybrids and any G₀W₀, which are on the r²SCAN+rVV10 structures. Of the checks against measurements that bear on such cells, HSE06 passed 1 and missed none, as the members' records say."], "members": [{"member": "−2%", "note": "Its own record lists a doubt.", "r²SCAN+rVV10": 2.04, "PBEsol": 1.68, "LDA": 1.66, "HSE06": 2.93, "dielectric-dependent hybrid": 2.76}, {"member": "0%", "note": "Its own record lists a doubt.", "r²SCAN+rVV10": 2.05, "PBEsol": 1.78, "LDA": 1.56, "HSE06": 2.95, "dielectric-dependent hybrid": 2.79}, {"member": "+2%", "note": "Its own record lists a doubt.", "r²SCAN+rVV10": 2.34, "PBEsol": 2.02, "LDA": 1.9, "HSE06": 3.24, "dielectric-dependent hybrid": 3.13}], "agreement": {"margin": 0.02, "all methods": {"on_each_member's_sign": {"agree": 3, "disagree": 0}, "on_each_pair's_order": {"agree": 2, "disagree": 1}}, "PBEsol against r²SCAN+rVV10": {"on_each_member's_sign": {"agree": 3, "disagree": 0}, "on_each_pair's_order": {"agree": 2, "disagree": 0, "too_close_to_tell": 1}, "mean_difference": -0.317, "mean_absolute_difference_as_percent_of_the_mean_size": 14.8, "mean_absolute_difference_in_changes_between_members_as_percent_of_their_mean_size": 30.0}, "LDA against r²SCAN+rVV10": {"on_each_member's_sign": {"agree": 3, "disagree": 0}, "on_each_pair's_order": {"agree": 2, "disagree": 0, "too_close_to_tell": 1}, "mean_difference": -0.437, "mean_absolute_difference_as_percent_of_the_mean_size": 20.4, "mean_absolute_difference_in_changes_between_members_as_percent_of_their_mean_size": 36.7}, "HSE06 against r²SCAN+rVV10": {"on_each_member's_sign": {"agree": 3, "disagree": 0}, "on_each_pair's_order": {"agree": 2, "disagree": 0, "too_close_to_tell": 1}, "mean_difference": 0.897, "mean_absolute_difference_as_percent_of_the_mean_size": 41.8, "mean_absolute_difference_in_changes_between_members_as_percent_of_their_mean_size": 3.3}, "dielectric-dependent hybrid against r²SCAN+rVV10": {"on_each_member's_sign": {"agree": 3, "disagree": 0}, "on_each_pair's_order": {"agree": 2, "disagree": 0, "too_close_to_tell": 1}, "mean_difference": 0.75, "mean_absolute_difference_as_percent_of_the_mean_size": 35.0, "mean_absolute_difference_in_changes_between_members_as_percent_of_their_mean_size": 23.3}}}]}